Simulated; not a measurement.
{"formula": "Ni3Si", "space_group": "Pm-3m", "property": "plasma frequency and Fermi velocity", "method": {"name": "r²SCAN", "program": "The DFT code and BoltzTraP2 26.3.1", "known_error": "In our tests on 28 metals, its plasma frequencies missed the measured ones by 13% in the median and were mostly too high, most of all in the magnets Fe and FeSn, at 1.7 and 2.6 times the measured."}, "notes": ["BoltzTraP2 interpolated the bands from 182 irreducible k-points. The sums over the Fermi surface are at 300 K, without spin–orbit coupling. The plasma frequency is Drude's, unscreened. All electrons are taken to have one mean free path λ, which isn't calculated. Correlations that make electrons heavier are left out."], "caution": "The crystal's structure or ground state is in some doubt; see the notes after the results.", "values": {"plasma_frequency_eV": 1.96, "rms_fermi_velocity_1e5_m_per_s": 1.66, "resistivity_times_mean_free_path_1e-16_ohm_m2": 24.1}, "structure": {"cell": {"a": 3.464}, "sites": [["Ni", "3c", 0, 0.5, 0.5], ["Si", "1a", 0, 0, 0]], "relaxed_in": "r²SCAN", "starting_structure": "a calculated one from the Materials Project"}, "ground_state": {"method": "r²SCAN", "program": "dft", "energy_above_hull_meV_per_atom": 0, "magnetic_order": "none"}, "notes_on_the_results": {"notes": ["The remaining notes are on the crystal's structure and ground state.", "Learned potentials relaxed some other structures of this formula and put them higher, and DFT didn't calculate them, so one may still be lower."]}, "run_times": {"this_property": ["r²SCAN single point with band energies, 3 runs (4 atoms, 11×11×11 k-mesh): from 3 s (bands at 84 k-points) to 5 s (bands at 320 k-points) on 4 vCPUs (AMD EPYC), summing to 12 s.", "BoltzTraP2, band interpolation and Boltzmann transport, 2 runs (4 atoms, 4 bands): 4 s (84 irreducible k-points) and 4 s (182 irreducible k-points) on 4 vCPUs (AMD EPYC).", "Together these used 80 vCPU-seconds."]}}